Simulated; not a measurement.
{"formula": "K2ZnSnSe4", "space_group": "I-42m", "property": "Mössbauer parameters", "of": {"nucleus": "119Sn"}, "method": {"name": "r²SCAN+rVV10", "program": "dft", "known_error": "In our tests its isomer shifts missed 27 measured ones by 0.12 mm/s on average, and its splittings were typically a quarter off, and too large for tin(II)."}, "notes": ["The parameters are for atoms at rest. Velocities are for the γ ray of 23.87 keV. The splitting has the sign of eQVzz, for the excited level's tabulated quadrupole moment Q of −132 mb (Stone, IAEA, INDC(NDS)-0833, 2021).", "The isomer shift is against CaSnO₃ or SnO₂, from the density at the nucleus by a straight line that is fitted to the measured shifts of 27 sites. How well it ranks similar crystals hasn't been tested.", "Spin–orbit coupling is left out, which can move the gradients at and beside Sn. In our tests it moved some heavy elements' by next to nothing, and Bi's in Bi₂Se₃ by over half.", "The remaining notes are on the crystal's structure and ground state.", "The gap in r²SCAN+rVV10 is typically 20 to 30% too narrow, by our tests."], "values": {"sites": {"Sn": {"isomer_shift_mm_per_s": 1.56, "quadrupole_splitting_mm_per_s": 0.3, "Vzz_1e21_V_per_m2": -3.65, "asymmetry": 0, "Vzz_axis": "along c"}}}, "structure": {"cell": {"a": 8.002, "c": 6.669}, "sites": [["K", "4c", 0, 0.5, 0], ["Zn", "2a", 0, 0, 0], ["Sn", "2b", 0, 0, 0.5], ["Se", "8i", 0.168, 0.168, 0.246]], "relaxed_in": "r²SCAN+rVV10", "starting_structure": "a calculated one, made by putting other elements into a structure from the Materials Project or the Crystallography Open Database and relaxing it with the learned potential PET-OMat"}, "ground_state": {"method": "r²SCAN+rVV10", "program": "dft", "energy_above_hull_meV_per_atom": 0, "magnetic_order": "none"}, "notes_on_the_results": {"notes": ["By Löwdin's projections, Sn's valence shell holds 1.25 s and 2.10 p electrons, of which the p orbital along the axis of Vzz holds 0.71 electrons, and the two across it 0.70 each on average. These counts move charge from anions to cations, so they compare only between sites with like neighbours, and to about 0.03 electron. In our tests an imbalance of under 0.2 electron followed the gradient poorly. In a few test crystals an s electron was worth about +3.6 mm/s of shift, and a p electron −0.4."]}, "run_times": {"this_property": ["r²SCAN+rVV10 single point with electric field gradients (8 atoms, 192 k-points): 37 s on 4 vCPUs (Intel Xeon).", "r²SCAN+rVV10 single point (8 atoms, 192 k-points): 31 s on 4 vCPUs (Intel Xeon).", "Together these used 4.5 vCPU-minutes."]}}